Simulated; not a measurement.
{"formula": "YNi2RuB", "space_group": "P4/mmm", "property": "orbital make-up of the electronic states", "method": {"name": "r²SCAN, with Löwdin's projections of the states", "program": "our DFT code", "known_error": "In our tests on 61 crystals, our DFT code and VASP agreed within 0.05 eV on a centre and 1 point on a share nine times in ten, but another choice of orbitals often changes a share by 10 to 60% of itself, and typically moves a centre by 0.1 eV, or by 0.3 for an early metal's d and 0.7 for a metal's p."}, "notes": ["Our DFT code projects the states on free atoms' orbitals, made orthogonal by Löwdin's method, and our own script averages over energy, so counts and shares are approximate.", "A shell's centre is the mean energy of the middle 80% of its filled states, over all its element's atoms, and its marks are the means around their 10% and 90% points. Its count includes its share of the bonds, so a formally empty shell has one too.", "Energies are from the Fermi level, and states are counted down to −12 eV, or −17 for Y 4d and B 2p. A shell may have gaps between its marks, so its centre is a mean and needn't be a level. Weight in a distant band can pull a mark far out, and the centre too.", "Densities of states are of both spins, and are converged to about 5%, except beside narrow peaks and in dips. Those at the Fermi level are averaged over about 0.1 eV, so beside a steep edge they take in its tail.", "The rest of the states lies in shells that aren't named, such as most elements' outer s, or in no orbital, as between the atoms. Most metals' empty p shells aren't projected on, so their neighbours' counts and shares take in part of that weight.", "The d shell of Y is wide enough to take in part of the neighbours' states, so its weight in the filled states and at the Fermi level can be too high."], "values": {"filled_shells": {"Y 4d": {"electrons_per_atom": 2.1, "centre_eV": -2.78, "lower_mark_eV": -5.6, "upper_mark_eV": -1.2}, "Ni 3d": {"electrons_per_atom": 8.8, "centre_eV": -2.12, "lower_mark_eV": -3.8, "upper_mark_eV": -1.0}, "Ru 4d": {"electrons_per_atom": 7.5, "centre_eV": -2.48, "lower_mark_eV": -5.1, "upper_mark_eV": -0.9}, "B 2p": {"electrons_per_atom": 2.7, "centre_eV": -4.42, "lower_mark_eV": -5.9, "upper_mark_eV": -1.8}}, "states_at_the_fermi_level_per_eV_per_atom": 0.16, "mean_states_per_eV_per_atom_in_ranges_from_the_fermi_level": {"−1.5 to 0 eV": 1.04, "−0.3 to 0 eV": 0.11, "0 to 0.3 eV": 0.21, "0 to 1.5 eV": 0.44}, "shares_at_the_fermi_level_percent": {"Ni 3d": 48, "Ru 4d": 19, "B 2p": 10, "Y 4d": 4, "the rest": 19}, "states_at_the_fermi_level_per_eV_per_atom_of_its_element": {"Y 4d": 0.031, "Ni 3d": 0.2, "Ru 4d": 0.16, "B 2p": 0.084}}, "structure": {"cell": {"a": 3.994, "c": 4.137}, "sites": [["Y", "1a", 0, 0, 0], ["Ni", "2e", 0, 0.5, 0.5], ["Ru", "1c", 0.5, 0.5, 0], ["B", "1d", 0.5, 0.5, 0.5]], "relaxed_in": "r²SCAN", "starting_structure": "a calculated one from the Alexandria database"}, "ground_state": {"method": "r²SCAN", "program": "our DFT code", "energy_above_hull_meV_per_atom": 28, "magnetic_order": "none"}, "notes_on_the_results": {"notes": ["Within 1.5 eV of the Fermi level the density of states, per eV and atom and averaged over about 0.1 eV, is highest (2.26) at −1.35 eV. Within 1.5 eV of the Fermi level it is lowest (0.10) at −0.15 eV."]}, "run_times": {"this_property": ["Our DFT code, r²SCAN single point with density of states (5 atoms, 9×9×9 k-mesh, 4,624-point k-mesh for the density of states): 28 s on 4 vCPUs (AMD EPYC)."]}}